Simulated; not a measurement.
{"formula": "BiNi4O8", "space_group": "R-3", "property": "altermagnetism and spin splitting", "method": {"name": "r²SCAN+U (U = 2.4 eV on Ni)", "program": "dft", "known_error": "Its classing of a given order agreed with a second analysis for all 137 antiferromagnets in our tests, so it is as sure as the calculated order and structure."}, "notes": ["The values leave out spin–orbit coupling.", "The remaining notes are on the crystal's structure and ground state.", "r²SCAN+U can choose the wrong magnetic order, or give one to a crystal that really has none."], "caution": "The crystal's structure or ground state is in some doubt; see the notes after the results.", "values": {"is_altermagnet": false, "largest_spin_moment_within_a_sphere_μB": 1.64}, "structure": {"cell": {"a": 5.768, "c": 15.442}, "sites": [["Bi", "3a", 0, 0, 0], ["Ni", "3b", 0, 0, 0.5], ["Ni", "9d", 0.5, 0, 0.5], ["O", "6c", 0, 0, 0.2229], ["O", "18f", 0.0121, 0.4834, 0.7601]], "relaxed_in": "r²SCAN+U (U = 2.4 eV on Ni)", "starting_structure": "a calculated one from the Alexandria database"}, "ground_state": {"method": "r²SCAN+U", "program": "dft", "energy_above_hull_meV_per_atom": 133, "magnetic_order": "antiferromagnetic"}, "notes_on_the_results": {"notes": ["In the calculated order, spins are opposed in 2/3 of the Ni1–Ni2 pairs at 2.88 Å and in 2/3 of the Ni2–Ni2 pairs at 2.88 Å. An element's sites are numbered as they come in the structure. The real crystal's pattern can be another.", "It isn't an altermagnet, since a translation takes one spin's atoms to the other's, which makes the two spins' bands the same at every k-point. None of the orders that were searched is one.", "The remaining notes are on the crystal's structure and ground state.", "The crystal comes out as a metal with its U, which suits insulators: a U favours moments, and an order of charges or orbitals that would open a gap can be missed."]}}